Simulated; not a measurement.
{"formula": "Ba2TiVS6", "space_group": "C2/m", "property": "band gap", "method": {"name": "HSE06, without phonons or spin–orbit coupling", "program": "dft", "known_error": "In our tests on 44 magnetic insulators of 3d metals, HSE06 missed the measured gap, mostly an edge of absorption, by 0.7 eV on average, and was usually too wide."}, "notes": ["The least direct gap is taken within one spin.", "HSE06's band edges were sought on its k-mesh, at points where the ground state's bands lie at or near their edges, and where its own levels pointed to a narrower gap. So a place that symmetry doesn't fix is usually taken from those bands, and is only rough.", "HSE06 can open a false gap in a magnetic chalcogenide, pnictide or intermetallic compound of V, Cr, Fe, Co or Ni that is really a metal, or make a real gap far too wide: in one of our tests three times the measured one.", "Coordinates of k are in the reciprocal axes of the conventional cell.", "The remaining notes are on the crystal's structure and ground state.", "r²SCAN can choose the wrong magnetic order, or give one to a crystal that really has none."], "caution": "The crystal's structure or ground state is in some doubt; see the notes after the results.", "values": {"band_gap_eV": 0.28, "gap_type": "indirect", "valence_top_at": "near k = (0.92, 0.37, −0.33)", "conduction_bottom_at": "zone-boundary point k = (1, 0, −0.5)", "least_direct_gap_eV": 0.31, "least_direct_gap_at": "Γ"}, "structure": {"cell": {"a": 30.667, "b": 6.784, "c": 22.914, "beta": 130.36}, "sites": [["Ba", "4i", 0.047, 0, 0.7362], ["Ba", "4i", 0.0935, 0, 0.5254], ["Ba", "4i", 0.1541, 0, 0.2195], ["Ba", "4i", 0.2013, 0, 0.0203], ["Ba", "4i", 0.3002, 0, 0.4852], ["Ba", "4i", 0.3438, 0, 0.2877], ["Ba", "4i", 0.4016, 0, 0.9674], ["Ba", "4i", 0.449, 0, 0.76], ["Ti", "2a", 0, 0, 0], ["Ti", "2d", 0, 0.5, 0.5], ["Ti", "4i", 0.1184, 0, 0.3723], ["Ti", "4i", 0.2583, 0, 0.7502], ["Ti", "4i", 0.3729, 0, 0.1151], ["V", "4i", 0.0246, 0, 0.8989], ["V", "4i", 0.2057, 0, 0.8268], ["V", "4i", 0.2769, 0, 0.6377], ["V", "4i", 0.4802, 0, 0.608], ["S", "4i", 0.0437, 0, 0.2389], ["S", "4i", 0.0943, 0, 0.0384], ["S", "4i", 0.1533, 0, 0.7043], ["S", "4i", 0.2062, 0, 0.5081], ["S", "4i", 0.2896, 0, 0.9937], ["S", "4i", 0.3469, 0, 0.7861], ["S", "4i", 0.4088, 0, 0.47], ["S", "4i", 0.4574, 0, 0.2606], ["S", "8j", 0.025, 0.2452, 0.0943], ["S", "8j", 0.0296, 0.2554, 0.5972], ["S", "8j", 0.0805, 0.2529, 0.3947], ["S", "8j", 0.0828, 0.2454, 0.8969], ["S", "8j", 0.1669, 0.2494, 0.8436], ["S", "8j", 0.1714, 0.2479, 0.3554], ["S", "8j", 0.2238, 0.2419, 0.6548], ["S", "8j", 0.2263, 0.2695, 0.1563]], "relaxed_in": "r²SCAN", "starting_structure": "a calculated one from the Alexandria database"}, "ground_state": {"method": "r²SCAN", "program": "dft", "energy_above_hull_meV_per_atom": 55, "band_gap_eV": 0.07, "magnetic_order": "ferromagnetic", "kind_of_order_is_decided_in_this_method": false}, "notes_on_the_results": {"notes": ["Both edges belong to the majority spin.", "The remaining notes are on the crystal's structure and ground state.", "The crystal's relaxation began in space group R-3m with 20 atoms in the primitive cell, and didn't keep that symmetry.", "Another structure of this formula, one from the Materials Project in space group P-3m1, lies 27 meV per atom below the crystal.", "The magnetic order is undecided, since the lowest states are too close to rank with confidence.", "Calculated moments can open a gap as narrow as this crystal's in one that is really a metal, as r²SCAN's do in TaSe₂, though a real gap may also be wider."]}, "run_times": {"this_property": ["HSE06 single point with band energies, 3 runs (80 atoms, 3 k-points, spin-polarised): from 4.1 min (bands at 3 k-points) to 7.1 min (bands at 5 k-points) on 32 vCPUs (Intel Xeon), summing to 16 min.", "PBEsol+U single point, 8 runs (80 atoms, 3 k-points, spin-polarised): 40 s to 2.1 min each on 16 vCPUs (Intel Xeon), summing to 9.3 min.", "PBEsol+U search for the lowest filling of the orbitals (80 atoms, 3 k-points, spin-polarised, light settings): 72 min on 16 vCPUs (Intel Xeon).", "Together these used 30 vCPU-hours."]}}